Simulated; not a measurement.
{"formula": "LiTl2TaS4", "space_group": "C2", "property": "electric field gradients and quadrupole couplings", "method": {"name": "r²SCAN+rVV10", "program": "dft", "known_error": "In our tests on 74 crystals, 83 quadrupole couplings of various elements lay typically 10% from the measured ones, and within 25% four times in five, though small ones can be far off."}, "notes": ["The gradients are for atoms at rest. Vzz is the tensor's principal value of largest size. A coupling is the size of eQVzz/h, for the isotope's tabulated quadrupole moment Q (Stone, IAEA, INDC(NDS)-0833, 2021). A site's number counts its element's sites in the structure's order.", "Spin–orbit coupling is left out, which can move the gradients at and beside Tl and Ta. In our tests it moved some heavy elements' by next to nothing, and Bi's in Bi₂Se₃ by over half.", "We haven't compared a gradient at Tl1 and Tl2 with measurement, so the known error doesn't cover it.", "The remaining notes are on the crystal's structure and ground state.", "The gap in r²SCAN+rVV10 is typically 20 to 30% too narrow, by our tests.", "With spin–orbit coupling a gap in r²SCAN+rVV10 is usually too narrow, so it needn't be nearer the real one than the gap without."], "caution": "Some of these results are doubtful; see the notes after them.", "structure": {"cell": {"a": 9.855, "b": 8.068, "c": 6.943, "beta": 131.02}, "sites": [["Li", "2a", 0, 0, 0], ["Tl", "2a", 0, 0.4228, 0], ["Tl", "2b", 0, 0.2579, 0.5], ["Ta", "2b", 0, 0.7725, 0.5], ["S", "4c", 0.1555, 0.9433, 0.4449], ["S", "4c", 0.2029, 0.6252, 0.8671]], "relaxed_in": "r²SCAN+rVV10", "starting_structure": "a calculated one from the Alexandria database"}, "values": {"sites": {"Li": {"Vzz_1e21_V_per_m2": 0.162, "asymmetry": 0.8, "Vzz_axis": "along b", "isotope": "7Li", "quadrupole_coupling_size_MHz": 0.157, "highest_NQR_line_MHz": 0.087}, "Tl1": {"Vzz_1e21_V_per_m2": -10.9, "asymmetry": 0.86}, "Tl2": {"Vzz_1e21_V_per_m2": 9.15, "asymmetry": 0.57}, "Ta": {"Vzz_1e21_V_per_m2": -10.1, "asymmetry": 0.62, "isotope": "181Ta", "quadrupole_coupling_size_MHz": 776, "highest_NQR_line_MHz": 159}, "S1": {"Vzz_1e21_V_per_m2": -1.48, "asymmetry": 0.89, "isotope": "33S", "quadrupole_coupling_size_MHz": 2.49, "highest_NQR_line_MHz": 1.4}, "S2": {"Vzz_1e21_V_per_m2": 2.53, "asymmetry": 0.47, "isotope": "33S", "quadrupole_coupling_size_MHz": 4.25, "highest_NQR_line_MHz": 2.2}}}, "ground_state": {"method": "r²SCAN+rVV10", "program": "dft", "energy_above_hull_meV_per_atom": 52, "magnetic_order": "none"}, "notes_on_the_results": {"notes": ["Where the asymmetry is near 1, Vzz's sign and axis say little."]}, "run_times": {"this_property": ["r²SCAN+rVV10 single point with electric field gradients (8 atoms, 192 k-points): 39 s on 4 vCPUs (Intel Xeon)."]}}